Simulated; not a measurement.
{"series": "Fluorite oxides with 1 Si on cation sites and 1 uncompensated anion vacancy, in a cell of 32 formula units, stress-free", "what_changes": "the host", "about": "These values are gathered from the members' own records, and the series may have further members that aren't given here. A pair of members is compared in the methods that have both. The methods disagree on it if two put it in opposite orders, each by more than any stated margin, and it's otherwise too close to tell if one is within that margin. Signs are counted likewise. A percentage is null where the mean size is within the margin. Agreement between methods doesn't show that they're right.", "quantities": [{"quantity": "the monoclinic (P2₁/c) phase's energy over the polar phase's, in meV per formula unit", "methods_and_checks": ["DFT, from structures that the learned potential PET-MAD proposed. Each semilocal functional has its own relaxations, and any other method is a single point on those of r²SCAN+rVV10. The nearest checks against measurements follow, for r²SCAN+rVV10. The tetragonal phase's energy over the monoclinic's at 0 K, against the heats of that change in hot HfO2 and ZrO2: 28% too high on 2 values (mark 30%); the change is 98% off. This missed our marks. Whether the dopants with which one lab found a high remanent polarisation (Y, La, Sr, Ba, Nd, Sm and Er) favour polar over monoclinic HfO2, at 6.25%, more than those with a low one (Al, Ga, In, Mg, Co and Ni): 42 of 42 pairs go the right way. This met our marks. The order within either group wasn't tested. Which way HfO2's phases move with more Y, Sr, Ba, Mg or Ce, against experiment: 5 of 6 go the right way. This met our marks. The wrong one is Mg's."], "members": [{"member": "Hf0.5Zr0.5O2", "r²SCAN+rVV10": -24.9, "r²SCAN": -39.7, "PBEsol": -39.5, "LDA": -30.3, "HSE06": -49.4}, {"member": "HfO2", "r²SCAN+rVV10": -37.4, "r²SCAN": -58.5, "PBEsol": -54.8, "LDA": -39.5, "HSE06": -69.1}, {"member": "ZrO2", "r²SCAN+rVV10": -14.3, "r²SCAN": -32.3, "PBEsol": -32.6, "LDA": -17.7, "HSE06": -47.4}], "agreement": {"margin": 2.0, "all methods": {"on_each_member's_sign": {"agree": 3, "disagree": 0}, "on_each_pair's_order": {"agree": 2, "disagree": 0, "too_close_to_tell": 1}}, "r²SCAN against r²SCAN+rVV10": {"on_each_member's_sign": {"agree": 3, "disagree": 0}, "on_each_pair's_order": {"agree": 3, "disagree": 0}, "mean_difference": -18.0, "mean_absolute_difference_as_percent_of_the_mean_size": 70.4, "mean_absolute_difference_in_changes_between_members_as_percent_of_their_mean_size": 27.3}, "PBEsol against r²SCAN+rVV10": {"on_each_member's_sign": {"agree": 3, "disagree": 0}, "on_each_pair's_order": {"agree": 3, "disagree": 0}, "mean_difference": -16.8, "mean_absolute_difference_as_percent_of_the_mean_size": 65.7, "mean_absolute_difference_in_changes_between_members_as_percent_of_their_mean_size": 16.0}, "LDA against r²SCAN+rVV10": {"on_each_member's_sign": {"agree": 3, "disagree": 0}, "on_each_pair's_order": {"agree": 3, "disagree": 0}, "mean_difference": -3.63, "mean_absolute_difference_as_percent_of_the_mean_size": 14.2, "mean_absolute_difference_in_changes_between_members_as_percent_of_their_mean_size": 14.3}, "HSE06 against r²SCAN+rVV10": {"on_each_member's_sign": {"agree": 3, "disagree": 0}, "on_each_pair's_order": {"agree": 2, "disagree": 0, "too_close_to_tell": 1}, "mean_difference": -29.8, "mean_absolute_difference_as_percent_of_the_mean_size": 116.6, "mean_absolute_difference_in_changes_between_members_as_percent_of_their_mean_size": 37.2}}}, {"quantity": "the tetragonal (P4₂/nmc) phase's energy over the polar phase's, in meV per formula unit", "methods_and_checks": ["DFT, from structures that the learned potential PET-MAD proposed. Each semilocal functional has its own relaxations, and any other method is a single point on those of r²SCAN+rVV10. The nearest checks against measurements follow, for r²SCAN+rVV10. The tetragonal phase's energy over the monoclinic's at 0 K, against the heats of that change in hot HfO2 and ZrO2: 28% too high on 2 values (mark 30%); the change is 98% off. This missed our marks. Whether the dopants with which one lab found a high remanent polarisation (Y, La, Sr, Ba, Nd, Sm and Er) favour polar over monoclinic HfO2, at 6.25%, more than those with a low one (Al, Ga, In, Mg, Co and Ni): 42 of 42 pairs go the right way. This met our marks. The order within either group wasn't tested. Which way HfO2's phases move with more Y, Sr, Ba, Mg or Ce, against experiment: 5 of 6 go the right way. This met our marks. The wrong one is Mg's."], "members": [{"member": "Hf0.5Zr0.5O2", "r²SCAN+rVV10": 9.1, "r²SCAN": 13.5, "PBEsol": 15.2, "LDA": 0.7, "HSE06": 13.0}, {"member": "HfO2", "note": "Its own record lists a doubt. Of the Hf and Zr that could have eight bonds in the tetragonal cell, fewer keep them in r²SCAN (44%) than in r²SCAN+rVV10 (85%). So that cell has distorted there, and part of the difference between the functionals is one of structure.", "r²SCAN+rVV10": 38.7, "PBEsol": 39.5, "LDA": 33.2, "HSE06": 33.3}, {"member": "ZrO2", "r²SCAN+rVV10": -7.5, "r²SCAN": -3.9, "PBEsol": -2.4, "LDA": -18.6, "HSE06": -3.0}]}, {"quantity": "the polar phase's gap, in eV", "methods_and_checks": ["DFT, from structures that the learned potential PET-MAD proposed. Each semilocal functional has its own relaxations, and any other method is a single point on those of r²SCAN+rVV10. The gap counts a defect's level. The nearest checks against measurements follow. The HSE06 gap, against a film of Hf0.5Zr0.5O2: 6% too high on 1 value (mark 10%). This met our marks."], "members": [{"member": "Hf0.5Zr0.5O2", "r²SCAN+rVV10": 2.27, "r²SCAN": 2.26, "PBEsol": 1.9, "LDA": 1.83, "HSE06": 2.96}, {"member": "HfO2", "r²SCAN+rVV10": 1.73, "r²SCAN": 1.75, "PBEsol": 1.34, "LDA": 1.24, "HSE06": 2.41}, {"member": "ZrO2", "r²SCAN+rVV10": 1.32, "r²SCAN": 1.34, "PBEsol": 0.97, "LDA": 0.91, "HSE06": 1.95}], "agreement": {"margin": 0.03, "all methods": {"on_each_member's_sign": {"agree": 3, "disagree": 0}, "on_each_pair's_order": {"agree": 3, "disagree": 0}}, "r²SCAN against r²SCAN+rVV10": {"on_each_member's_sign": {"agree": 3, "disagree": 0}, "on_each_pair's_order": {"agree": 3, "disagree": 0}, "mean_difference": 0.01, "mean_absolute_difference_as_percent_of_the_mean_size": 0.9, "mean_absolute_difference_in_changes_between_members_as_percent_of_their_mean_size": 3.2}, "PBEsol against r²SCAN+rVV10": {"on_each_member's_sign": {"agree": 3, "disagree": 0}, "on_each_pair's_order": {"agree": 3, "disagree": 0}, "mean_difference": -0.37, "mean_absolute_difference_as_percent_of_the_mean_size": 20.9, "mean_absolute_difference_in_changes_between_members_as_percent_of_their_mean_size": 4.2}, "LDA against r²SCAN+rVV10": {"on_each_member's_sign": {"agree": 3, "disagree": 0}, "on_each_pair's_order": {"agree": 3, "disagree": 0}, "mean_difference": -0.447, "mean_absolute_difference_as_percent_of_the_mean_size": 25.2, "mean_absolute_difference_in_changes_between_members_as_percent_of_their_mean_size": 8.4}, "HSE06 against r²SCAN+rVV10": {"on_each_member's_sign": {"agree": 3, "disagree": 0}, "on_each_pair's_order": {"agree": 3, "disagree": 0}, "mean_difference": 0.667, "mean_absolute_difference_as_percent_of_the_mean_size": 37.6, "mean_absolute_difference_in_changes_between_members_as_percent_of_their_mean_size": 6.3}}}, {"quantity": "the barrier to uniform reversal by the tetragonal structure, in meV per formula unit", "methods_and_checks": ["DFT, from structures that the learned potential PET-MAD proposed. Each semilocal functional has its own relaxations, and any other method is a single point on those of r²SCAN+rVV10. A barrier is its top over the starting state, so it leaves out the larger climb from any lower structure on the way. Barriers have no measured values. The nearest checks against measurements follow, for r²SCAN+rVV10. The steepest slope of a uniform reversal's energy against its polarisation, on the route where it's least, against the coercive fields along c of (111) HfO2 films with Ce, Y or Zr: 7.7 times as large on 5 values (mark 50%). This missed our marks. Films switch by nuclei and moving walls."], "members": [{"member": "Hf0.5Zr0.5O2", "r²SCAN+rVV10": 39.0, "r²SCAN": 37.4, "PBEsol": 39.9, "LDA": 39.6, "HSE06": 34.2}, {"member": "HfO2", "r²SCAN+rVV10": 53.7, "r²SCAN": 54.1, "PBEsol": 54.7, "LDA": 57.7, "HSE06": 46.7}, {"member": "ZrO2", "r²SCAN+rVV10": 22.8, "r²SCAN": 19.6, "PBEsol": 27.8, "LDA": 29.8, "HSE06": 19.2}], "agreement": {"margin": 2.0, "all methods": {"on_each_member's_sign": {"agree": 3, "disagree": 0}, "on_each_pair's_order": {"agree": 3, "disagree": 0}}, "r²SCAN against r²SCAN+rVV10": {"on_each_member's_sign": {"agree": 3, "disagree": 0}, "on_each_pair's_order": {"agree": 3, "disagree": 0}, "mean_difference": -1.47, "mean_absolute_difference_as_percent_of_the_mean_size": 4.5, "mean_absolute_difference_in_changes_between_members_as_percent_of_their_mean_size": 11.7}, "PBEsol against r²SCAN+rVV10": {"on_each_member's_sign": {"agree": 3, "disagree": 0}, "on_each_pair's_order": {"agree": 3, "disagree": 0}, "mean_difference": 2.3, "mean_absolute_difference_as_percent_of_the_mean_size": 6.0, "mean_absolute_difference_in_changes_between_members_as_percent_of_their_mean_size": 13.3}, "LDA against r²SCAN+rVV10": {"on_each_member's_sign": {"agree": 3, "disagree": 0}, "on_each_pair's_order": {"agree": 3, "disagree": 0}, "mean_difference": 3.87, "mean_absolute_difference_as_percent_of_the_mean_size": 10.0, "mean_absolute_difference_in_changes_between_members_as_percent_of_their_mean_size": 20.7}, "HSE06 against r²SCAN+rVV10": {"on_each_member's_sign": {"agree": 3, "disagree": 0}, "on_each_pair's_order": {"agree": 3, "disagree": 0}, "mean_difference": -5.13, "mean_absolute_difference_as_percent_of_the_mean_size": 13.3, "mean_absolute_difference_in_changes_between_members_as_percent_of_their_mean_size": 11.0}}}, {"quantity": "the barrier to uniform reversal across the cation planes, in meV per formula unit", "methods_and_checks": ["DFT, from structures that the learned potential PET-MAD proposed. Each semilocal functional has its own relaxations, and any other method is a single point on those of r²SCAN+rVV10. A barrier is its top over the starting state, so it leaves out the larger climb from any lower structure on the way. Barriers have no measured values. The nearest checks against measurements follow, for r²SCAN+rVV10. The steepest slope of a uniform reversal's energy against its polarisation, on the route where it's least, against the coercive fields along c of (111) HfO2 films with Ce, Y or Zr: 7.7 times as large on 5 values (mark 50%). This missed our marks. Films switch by nuclei and moving walls."], "members": [{"member": "Hf0.5Zr0.5O2", "r²SCAN+rVV10": 154.2, "r²SCAN": 153.4, "PBEsol": 141.8, "LDA": 138.4, "HSE06": 181.8}, {"member": "HfO2", "r²SCAN+rVV10": 172.6, "r²SCAN": 186.1, "PBEsol": 170.8, "LDA": 165.3, "HSE06": 202.0}, {"member": "ZrO2", "r²SCAN+rVV10": 141.2, "r²SCAN": 152.1, "PBEsol": 137.4, "LDA": 131.3, "HSE06": 172.1}], "agreement": {"margin": 2.0, "all methods": {"on_each_member's_sign": {"agree": 3, "disagree": 0}, "on_each_pair's_order": {"agree": 2, "disagree": 0, "too_close_to_tell": 1}}, "r²SCAN against r²SCAN+rVV10": {"on_each_member's_sign": {"agree": 3, "disagree": 0}, "on_each_pair's_order": {"agree": 2, "disagree": 0, "too_close_to_tell": 1}, "mean_difference": 7.87, "mean_absolute_difference_as_percent_of_the_mean_size": 5.4, "mean_absolute_difference_in_changes_between_members_as_percent_of_their_mean_size": 45.5}, "PBEsol against r²SCAN+rVV10": {"on_each_member's_sign": {"agree": 3, "disagree": 0}, "on_each_pair's_order": {"agree": 3, "disagree": 0}, "mean_difference": -6.0, "mean_absolute_difference_as_percent_of_the_mean_size": 3.8, "mean_absolute_difference_in_changes_between_members_as_percent_of_their_mean_size": 33.8}, "LDA against r²SCAN+rVV10": {"on_each_member's_sign": {"agree": 3, "disagree": 0}, "on_each_pair's_order": {"agree": 3, "disagree": 0}, "mean_difference": -11.0, "mean_absolute_difference_as_percent_of_the_mean_size": 7.1, "mean_absolute_difference_in_changes_between_members_as_percent_of_their_mean_size": 27.1}, "HSE06 against r²SCAN+rVV10": {"on_each_member's_sign": {"agree": 3, "disagree": 0}, "on_each_pair's_order": {"agree": 3, "disagree": 0}, "mean_difference": 29.3, "mean_absolute_difference_as_percent_of_the_mean_size": 18.8, "mean_absolute_difference_in_changes_between_members_as_percent_of_their_mean_size": 10.5}}}, {"quantity": "the polarisation that reverses by the tetragonal structure, in μC/cm²", "methods_and_checks": ["DFT, from structures that the learned potential PET-MAD proposed. Each semilocal functional has its own relaxations, and any other method is a single point on those of r²SCAN+rVV10. The nearest checks against measurements follow, for r²SCAN+rVV10. The polarisation by the tetragonal route, against spontaneous ones inferred from Y-doped HfO2 films: 12% off on 3 values (mark 20%). This met our marks. That polarisation, against √3 times the remanent one of (111) HfO2 films with Ce, Y or Zr: 2.1 times as large on 5 values (mark 20%); the changes are 46% off; 2 of 2 go the right way. This missed our marks. A remanent value counts only the part of a film that is polar and switches."], "members": [{"member": "Hf0.5Zr0.5O2", "r²SCAN+rVV10": 49.5, "r²SCAN": 47.3, "PBEsol": 50.2, "LDA": 52.5}, {"member": "HfO2", "r²SCAN+rVV10": 50.3, "r²SCAN": 48.2, "PBEsol": 50.9, "LDA": 53.6}, {"member": "ZrO2", "r²SCAN+rVV10": 49.6, "r²SCAN": 47.3, "PBEsol": 50.7, "LDA": 53.0}], "agreement": {"margin": 0.3, "all methods": {"on_each_member's_sign": {"agree": 3, "disagree": 0}, "on_each_pair's_order": {"agree": 1, "disagree": 0, "too_close_to_tell": 2}}, "r²SCAN against r²SCAN+rVV10": {"on_each_member's_sign": {"agree": 3, "disagree": 0}, "on_each_pair's_order": {"agree": 2, "disagree": 0, "too_close_to_tell": 1}, "mean_difference": -2.2, "mean_absolute_difference_as_percent_of_the_mean_size": 4.4, "mean_absolute_difference_in_changes_between_members_as_percent_of_their_mean_size": 25.0}, "PBEsol against r²SCAN+rVV10": {"on_each_member's_sign": {"agree": 3, "disagree": 0}, "on_each_pair's_order": {"agree": 1, "disagree": 0, "too_close_to_tell": 2}, "mean_difference": 0.8, "mean_absolute_difference_as_percent_of_the_mean_size": 1.6, "mean_absolute_difference_in_changes_between_members_as_percent_of_their_mean_size": 62.5}, "LDA against r²SCAN+rVV10": {"on_each_member's_sign": {"agree": 3, "disagree": 0}, "on_each_pair's_order": {"agree": 2, "disagree": 0, "too_close_to_tell": 1}, "mean_difference": 3.23, "mean_absolute_difference_as_percent_of_the_mean_size": 6.5, "mean_absolute_difference_in_changes_between_members_as_percent_of_their_mean_size": 50.0}}}, {"quantity": "the polarisation that reverses across the cation planes, in μC/cm²", "methods_and_checks": ["DFT, from structures that the learned potential PET-MAD proposed. Each semilocal functional has its own relaxations, and any other method is a single point on those of r²SCAN+rVV10. The nearest checks against measurements follow, for r²SCAN+rVV10. The polarisation by the tetragonal route, against spontaneous ones inferred from Y-doped HfO2 films: 12% off on 3 values (mark 20%). This met our marks. That polarisation, against √3 times the remanent one of (111) HfO2 films with Ce, Y or Zr: 2.1 times as large on 5 values (mark 20%); the changes are 46% off; 2 of 2 go the right way. This missed our marks. A remanent value counts only the part of a film that is polar and switches."], "members": [{"member": "Hf0.5Zr0.5O2", "r²SCAN+rVV10": 69.9, "r²SCAN": 71.2, "PBEsol": 69.2, "LDA": 69.0}, {"member": "HfO2", "r²SCAN+rVV10": 73.1, "r²SCAN": 74.4, "PBEsol": 72.7, "LDA": 72.2}, {"member": "ZrO2", "r²SCAN+rVV10": 70.5, "r²SCAN": 72.0, "PBEsol": 70.4, "LDA": 69.9}], "agreement": {"margin": 0.3, "all methods": {"on_each_member's_sign": {"agree": 3, "disagree": 0}, "on_each_pair's_order": {"agree": 3, "disagree": 0}}, "r²SCAN against r²SCAN+rVV10": {"on_each_member's_sign": {"agree": 3, "disagree": 0}, "on_each_pair's_order": {"agree": 3, "disagree": 0}, "mean_difference": 1.37, "mean_absolute_difference_as_percent_of_the_mean_size": 1.9, "mean_absolute_difference_in_changes_between_members_as_percent_of_their_mean_size": 6.3}, "PBEsol against r²SCAN+rVV10": {"on_each_member's_sign": {"agree": 3, "disagree": 0}, "on_each_pair's_order": {"agree": 3, "disagree": 0}, "mean_difference": -0.4, "mean_absolute_difference_as_percent_of_the_mean_size": 0.6, "mean_absolute_difference_in_changes_between_members_as_percent_of_their_mean_size": 18.8}, "LDA against r²SCAN+rVV10": {"on_each_member's_sign": {"agree": 3, "disagree": 0}, "on_each_pair's_order": {"agree": 3, "disagree": 0}, "mean_difference": -0.8, "mean_absolute_difference_as_percent_of_the_mean_size": 1.1, "mean_absolute_difference_in_changes_between_members_as_percent_of_their_mean_size": 9.4}}}]}